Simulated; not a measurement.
{"material": "amorphous SiO₂/largely crystalline HfO₂ with an oxide layer of 50% Nb and 50% Sc, at 10.9×10¹⁴ cations/cm²", "family": "thinner and thicker dipole layers between amorphous silica and largely crystalline hafnia", "design": {"dopant": "Nb", "codopant": "Sc", "share": 50, "cations": 12}, "added_cations_1e14_per_cm2": {"Nb": 5.44, "Sc": 5.44}, "method": "Learned potentials made this structure. NEP89 quenched the two films, and PET-MAD relaxed them, and then, with every mass set to 25 u, melted the middle of the stack at 5000 K, held it at 3200 K for 4.5 ps, cooled it to 1400 K in 9 ps and then to 100 K, and relaxed it. r²SCAN at 500 eV (PAW, Γ point, dipole correction) then relaxed it for up to 12 steps, towards 0.12 eV/Å. Atoms tagged 0 stayed where the potentials put them, and those tagged 2 moved as one body. The undoped stacks' and crystalline oxides' values were calculated beforehand in the DFT code, with the same PAW files. A threshold shift is the vacuum step of a blank, which is the same stack with a layer of HfO₂, less this stack's. The blank's layer has as many cations as this one. What HSE06 adds to the blank is taken from a blank with eight. No cell was tested for whether bonds still join the silica to the hafnia.", "check_against_measurements": "At this dose the method failed its check. With La, Al and Y, mean shifts from the blank were 0.37 V off, where predicting no shift gives 0.29, though the three came out in the measured order. From the stack with no layer, which wasn't the check's zero, they were 0.20 V off. The measured values were interpolated or scaled from other doses, and the other elements and quantities are unchecked at this one. No measured shift was compared for Nb. Measured with Sc alone, in other stacks: −0.05 V for a whole film of its oxide, with fixed charge taken out (Adachi et al., ECS Transactions 11(4), 157, 2007).", "limits": "There is no silicon channel, gate metal or fixed charge, and the layer was put at the interface by hand. The potentials have no explicit long-range electrostatics. PET-MAD's energies favour large dipoles more than r²SCAN's do, so it probably exaggerates differences between layers. The slab's free faces can set its gap. The melt's height is fixed by an assumed volume for each oxide, which the added thickness mostly repeats.", "note": "This is one small glass. Its step scatters from glass to glass by 0.6 to 1.2 V, depending on the layer, so only the mean of many is a prediction. A state's shares are as the DFT code divides it among the atoms, and another division would give other shares.", "zero_of_the_shifts": "The blank only adds HfO₂ to HfO₂, which should shift nothing, yet its vacuum step lies 0.41 ± 0.05 V from that of the stack with no layer, for an unknown cause. So the zero of these shifts is unsure by about that much, and those from the blank were mostly more negative than the measured ones. This layer's mean shift is negative from the blank and positive from the stack with no layer, so the calculation doesn't show which way it moves a threshold.", "threshold_shift_of_all_cells_V": {"mean": -0.199, "standard_error": 0.065, "cells": 128, "mean_from_the_stack_with_no_layer": 0.211}, "r2SCAN": {"vacuum_step_hafnia_less_silica_eV": -2.195, "slab_gap_eV": 3.13, "highest_filled_state_shares": {"Si": 0.03, "O": 0.96, "Hf": 0.0, "Sc": 0.01, "Nb": 0.0}, "lowest_empty_state_shares": {"Si": 0.01, "O": 0.33, "Hf": 0.02, "Sc": 0.03, "Nb": 0.61}, "threshold_shift_V": 0.472, "largest_force_left_eV_per_angstrom": 0.087, "dopants": {"Nb": {"effective_coordination_number": 4.37, "oxygen_bond_angstrom": 1.891, "share_of_its_oxygens_on_Si": 0.26, "share_of_its_oxygens_on_Hf": 0.3}, "Sc": {"effective_coordination_number": 4.77, "oxygen_bond_angstrom": 2.053, "share_of_its_oxygens_on_Si": 0.32, "share_of_its_oxygens_on_Hf": 0.4}}, "Si_O_Si_bridges": 42, "oxygens_on_one_Si": 12, "O_O_bonds": 0}, "structure_from_the_learned_potentials": {"cell_angstrom": [10.5, 10.5, 31.0], "elements": "Si Si O O Si O O Si O Si Si Si O O O O Si Si O O O O Si O O O O O Si O Si O O O O O Si O Si O Si O O O O O O O O O Si O Si Si Si Si O Si O O O O O Si Si O O O O O O Si O O O O O O Hf O O O O O Hf O O Hf O Hf O O Hf O O O Hf Hf O Hf Hf O O Hf O O O O Hf Hf O Hf Hf Hf O O O O Hf O O O O O O O Hf O Hf Hf O O Hf O O O O Hf Hf Hf O Hf O O O Sc Nb Sc O Nb O O O O O O Sc O O O Sc Nb Nb O O Sc O Nb O O O Sc O O O O O O O Nb", "tags": "100111101110010111010010101001011010100111000111111010001110000100111010112212212112222221111121121222211212222121211112221111112122212121211122111111111111111111111111111111111111", "positions_angstrom": [[6.403, 2.294, 11.73], [10.06, 7.42, 6.487], [2.42, 7.739, 7.625], [3.381, 8.138, 9.989], [8.975, 9.855, 14.088], [0.632, 3.395, 9.668], [6.512, 5.779, 10.201], [6.4, 3.985, 7.033], [5.453, 9.542, 10.407], [2.882, 0.966, 14.608], [7.683, 2.071, 14.554], [7.18, 6.887, 6.18], [9.618, 8.591, 7.539], [4.787, 2.065, 11.605], [2.889, 2.609, 8.549], [0.592, 9.745, 10.273], [0.963, 3.844, 11.193], [7.547, 4.617, 9.811], [6.654, 5.325, 6.09], [0.794, 5.47, 11.304], [2.307, 5.9, 5.83], [6.117, 7.909, 5.45], [5.192, 5.477, 11.092], [0.992, 3.598, 7.023], [4.261, 4.6, 10.074], [8.722, 7.001, 5.621], [9.751, 7.628, 11.021], [6.251, 1.048, 8.597], [8.091, 9.01, 7.903], [5.238, 4.74, 12.523], [3.432, 8.661, 8.475], [2.496, 0.96, 10.614], [2.681, 1.317, 13.086], [0.709, 1.144, 8.471], [7.068, 3.361, 10.721], [4.889, 4.062, 7.603], [9.752, 6.045, 11.374], [2.571, 5.163, 8.304], [4.986, 8.916, 6.075], [1.228, 8.494, 12.524], [1.628, 0.211, 9.473], [9.536, 9.806, 12.563], [0.806, 8.001, 5.583], [0.138, 6.085, 7.248], [6.625, 2.439, 6.452], [2.079, 8.816, 17.592], [7.043, 0.896, 11.178], [9.169, 5.77, 12.857], [0.012, 3.211, 12.326], [8.99, 5.2, 10.205], [4.477, 8.483, 11.13], [2.778, 10.134, 8.468], [10.499, 8.952, 11.554], [1.266, 2.675, 8.358], [3.678, 4.028, 8.669], [6.469, 0.862, 6.972], [4.952, 7.022, 11.58], [3.172, 1.954, 11.686], [6.88, 2.609, 13.257], [7.447, 4.266, 8.232], [7.717, 10.283, 6.916], [4.834, 8.659, 7.681], [3.55, 8.438, 5.388], [6.626, 0.039, 9.882], [1.484, 5.181, 7.078], [7.299, 7.582, 7.666], [2.49, 3.408, 11.553], [7.839, 9.566, 9.398], [7.849, 0.493, 14.285], [5.354, 0.035, 6.047], [3.871, 9.079, 12.515], [2.321, 7.546, 6.01], [9.44, 3.767, 17.5], [10.183, 0.794, 21.515], [3.645, 4.37, 25.561], [6.09, 7.865, 25.608], [7.713, 0.798, 21.898], [6.41, 6.113, 23.796], [7.526, 0.865, 24.076], [10.271, 4.296, 21.847], [3.689, 6.11, 23.6], [1.68, 4.109, 17.939], [2.956, 7.889, 21.932], [8.943, 9.612, 23.599], [7.527, 4.364, 24.082], [8.897, 7.865, 25.557], [3.644, 0.866, 25.551], [2.278, 7.862, 24.078], [6.085, 0.86, 25.601], [1.07, 4.275, 20.23], [5.434, 6.578, 20.659], [7.068, 4.53, 18.233], [9.178, 9.441, 21.377], [4.281, 4.46, 15.806], [8.891, 0.867, 25.553], [4.557, 4.76, 18.948], [1.113, 7.999, 19.518], [10.191, 6.112, 25.185], [2.334, 9.683, 19.993], [2.278, 4.364, 24.082], [4.943, 9.611, 25.18], [6.408, 2.615, 23.794], [1.163, 9.613, 23.798], [6.401, 4.696, 20.187], [4.043, 2.433, 17.611], [6.089, 4.36, 25.612], [9.071, 2.82, 14.883], [8.937, 2.618, 23.6], [4.94, 6.111, 25.188], [2.275, 0.865, 24.081], [3.688, 2.621, 23.602], [9.136, 6.107, 21.489], [7.53, 7.862, 24.082], [3.609, 2.617, 21.53], [1.159, 6.112, 23.791], [10.36, 9.594, 19.59], [2.61, 9.872, 14.967], [7.932, 7.849, 21.987], [9.033, 2.622, 21.471], [8.895, 4.37, 25.558], [3.691, 9.61, 23.596], [1.158, 2.613, 23.791], [2.47, 0.859, 22.0], [5.318, 9.344, 20.334], [2.416, 4.385, 21.915], [7.709, 4.467, 21.85], [0.939, 0.886, 19.889], [7.772, 9.481, 19.857], [10.19, 9.612, 25.187], [3.657, 6.04, 21.424], [0.84, 7.861, 25.608], [0.834, 0.865, 25.61], [4.94, 2.613, 25.187], [4.912, 4.161, 21.453], [0.838, 4.361, 25.608], [7.77, 6.314, 19.882], [3.647, 7.864, 25.55], [3.674, 9.754, 21.452], [10.189, 2.614, 25.185], [6.488, 7.889, 19.456], [7.429, 2.634, 20.048], [6.567, 0.613, 20.224], [6.414, 9.612, 23.788], [8.937, 6.115, 23.599], [7.539, 7.471, 17.49], [9.97, 4.273, 13.841], [7.811, 7.123, 15.642], [0.534, 2.896, 16.727], [2.957, 6.401, 13.436], [3.795, 8.318, 16.91], [6.505, 6.104, 14.993], [2.789, 6.307, 17.023], [4.406, 1.35, 15.014], [10.055, 10.015, 15.258], [10.444, 7.734, 21.257], [10.058, 5.502, 19.713], [8.858, 5.686, 18.126], [9.294, 6.041, 15.926], [6.515, 1.078, 18.226], [8.124, 8.484, 14.401], [4.704, 5.604, 14.189], [5.195, 1.328, 16.756], [3.547, 4.432, 17.492], [0.163, 7.044, 17.879], [6.819, 2.25, 15.979], [1.053, 10.253, 16.413], [1.754, 1.621, 15.576], [0.987, 6.265, 16.319], [10.268, 2.668, 19.871], [2.314, 2.542, 20.02], [4.88, 1.142, 21.134], [7.804, 2.796, 17.91], [0.881, 4.593, 15.384], [1.194, 7.611, 15.156], [2.177, 6.186, 20.021], [4.611, 10.066, 17.023], [4.942, 7.63, 18.142], [4.192, 7.732, 15.192], [0.616, 1.112, 17.861], [2.65, 8.149, 13.674]]}, "structure_after_r2SCAN": {"cell_angstrom": [10.5, 10.5, 31.0], "elements": "Si Si O O Si O O Si O Si Si Si O O O O Si Si O O O O Si O O O O O Si O Si O O O O O Si O Si O Si O O O O O O O O O Si O Si Si Si Si O Si O O O O O Si Si O O O O O O Si O O O O O O Hf O O O O O Hf O O Hf O Hf O O Hf O O O Hf Hf O Hf Hf O O Hf O O O O Hf Hf O Hf Hf Hf O O O O Hf O O O O O O O Hf O Hf Hf O O Hf O O O O Hf Hf Hf O Hf O O O Sc Nb Sc O Nb O O O O O O Sc O O O Sc Nb Nb O O Sc O Nb O O O Sc O O O O O O O Nb", "tags": "100111101110010111010010101001011010100111000111111010001110000100111010112212212112222221111121121222211212222121211112221111112122212121211122111111111111111111111111111111111111", "positions_angstrom": [[6.372, 2.264, 11.697], [10.06, 7.42, 6.487], [2.42, 7.739, 7.625], [3.408, 8.103, 9.973], [8.967, 9.721, 13.971], [0.644, 3.391, 9.668], [6.537, 5.775, 10.16], [6.4, 3.985, 7.033], [5.454, 9.546, 10.406], [2.95, 0.732, 14.513], [7.674, 1.896, 14.457], [7.18, 6.887, 6.18], [9.618, 8.591, 7.539], [4.764, 2.018, 11.554], [2.889, 2.609, 8.549], [0.58, 9.673, 10.187], [0.968, 3.829, 11.193], [7.546, 4.583, 9.804], [6.654, 5.325, 6.09], [0.792, 5.451, 11.303], [2.307, 5.9, 5.83], [6.117, 7.909, 5.45], [5.222, 5.471, 11.048], [0.992, 3.598, 7.023], [4.254, 4.604, 10.068], [8.722, 7.001, 5.621], [9.687, 7.551, 10.918], [6.251, 1.048, 8.597], [8.091, 9.01, 7.903], [5.309, 4.687, 12.449], [3.432, 8.661, 8.475], [2.44, 0.939, 10.603], [2.692, 1.246, 13.051], [0.709, 1.144, 8.471], [7.016, 3.337, 10.688], [4.889, 4.062, 7.603], [9.741, 5.99, 11.357], [2.571, 5.163, 8.304], [4.986, 8.916, 6.075], [1.193, 8.337, 12.381], [1.607, 0.189, 9.447], [9.53, 9.718, 12.45], [0.806, 8.001, 5.583], [0.138, 6.085, 7.248], [6.625, 2.439, 6.452], [2.074, 8.483, 17.427], [7.055, 0.884, 11.163], [9.168, 5.744, 12.852], [-0.011, 3.189, 12.297], [8.999, 5.092, 10.226], [4.503, 8.456, 11.107], [2.778, 10.134, 8.468], [10.469, 8.858, 11.437], [1.266, 2.675, 8.358], [3.678, 4.028, 8.669], [6.469, 0.862, 6.972], [5.01, 7.009, 11.564], [3.151, 1.915, 11.659], [6.857, 2.546, 13.228], [7.447, 4.266, 8.232], [7.717, 10.283, 6.916], [4.834, 8.659, 7.681], [3.55, 8.438, 5.388], [6.63, 0.033, 9.871], [1.484, 5.181, 7.078], [7.299, 7.582, 7.666], [2.487, 3.379, 11.563], [7.844, 9.559, 9.4], [7.804, 0.327, 14.132], [5.354, 0.035, 6.047], [3.842, 9.006, 12.482], [2.321, 7.546, 6.01], [9.486, 3.456, 17.38], [10.206, 0.447, 21.35], [3.68, 4.008, 25.384], [6.125, 7.502, 25.432], [7.735, 0.433, 21.741], [6.445, 5.75, 23.62], [7.562, 0.502, 23.9], [10.306, 3.948, 21.685], [3.724, 5.747, 23.424], [1.721, 3.8, 17.816], [2.982, 7.532, 21.754], [8.979, 9.25, 23.423], [7.562, 4.001, 23.906], [8.933, 7.502, 25.38], [3.679, 0.503, 25.375], [2.314, 7.499, 23.901], [6.12, 0.498, 25.425], [1.099, 3.927, 20.05], [5.461, 6.225, 20.489], [7.105, 4.156, 18.088], [9.204, 9.092, 21.201], [4.308, 4.188, 15.646], [8.927, 0.504, 25.376], [4.59, 4.485, 18.768], [1.147, 7.671, 19.353], [10.227, 5.75, 25.009], [2.38, 9.335, 19.812], [2.314, 4.001, 23.906], [4.978, 9.248, 25.003], [6.444, 2.252, 23.617], [1.199, 9.251, 23.622], [6.43, 4.358, 20.013], [4.089, 2.15, 17.475], [6.124, 3.997, 25.435], [9.071, 2.616, 14.787], [8.972, 2.255, 23.423], [4.976, 5.748, 25.011], [2.31, 0.502, 23.904], [3.723, 2.258, 23.425], [9.16, 5.757, 21.311], [7.565, 7.5, 23.905], [3.633, 2.255, 21.355], [1.194, 5.749, 23.614], [10.394, 9.254, 19.43], [2.6, 9.642, 14.817], [7.95, 7.497, 21.808], [9.071, 2.274, 21.299], [8.931, 4.008, 25.381], [3.726, 9.248, 23.419], [1.193, 2.25, 23.614], [2.493, 0.496, 21.826], [5.364, 8.989, 20.185], [2.448, 4.026, 21.739], [7.735, 4.123, 21.677], [0.966, 0.549, 19.727], [7.812, 9.147, 19.678], [10.226, 9.249, 25.01], [3.682, 5.685, 21.24], [0.875, 7.498, 25.431], [0.87, 0.502, 25.433], [4.976, 2.25, 25.01], [4.931, 3.787, 21.242], [0.874, 3.998, 25.432], [7.798, 5.976, 19.699], [3.683, 7.501, 25.374], [3.705, 9.4, 21.272], [10.224, 2.251, 25.008], [6.53, 7.549, 19.291], [7.482, 2.265, 19.891], [6.596, 0.259, 20.068], [6.45, 9.249, 23.612], [8.973, 5.752, 23.423], [7.614, 7.181, 17.314], [9.892, 4.18, 13.83], [7.89, 6.884, 15.466], [0.579, 2.613, 16.588], [2.952, 6.222, 13.268], [3.82, 8.021, 16.782], [6.526, 5.922, 14.873], [2.815, 6.021, 16.853], [4.508, 1.006, 14.878], [10.06, 9.922, 15.122], [10.461, 7.385, 21.083], [10.071, 5.139, 19.548], [8.884, 5.339, 17.952], [9.333, 5.713, 15.746], [6.555, 0.724, 18.076], [8.174, 8.326, 14.314], [4.688, 5.458, 14.108], [5.228, 1.023, 16.641], [3.579, 4.13, 17.324], [0.163, 6.726, 17.736], [6.834, 1.993, 15.896], [1.084, 9.985, 16.275], [1.883, 1.371, 15.552], [1.016, 6.036, 16.16], [10.295, 2.317, 19.711], [2.345, 2.185, 19.847], [4.892, 0.78, 20.946], [7.872, 2.43, 17.779], [0.947, 4.351, 15.272], [1.175, 7.409, 15.0], [2.193, 5.845, 19.854], [4.585, 9.772, 16.92], [4.998, 7.298, 17.968], [4.188, 7.506, 15.042], [0.634, 0.812, 17.728], [2.606, 7.963, 13.521]]}, "run_times": ["melt and quench of 2 cells with the learned potential PET-MAD, 64 runs (180 atoms): 2,268 to 5,567 s each on 4 vCPUs (AMD EPYC, Intel Xeon).", "r²SCAN relaxation, 128 runs (180 atoms): 93 to 1,139 s each on 16 vCPUs (AMD EPYC, Intel Xeon).", "HSE06 single point, 4 runs (180 atoms): 490 to 1,133 s each on 16 vCPUs (AMD EPYC, Intel Xeon)."]}